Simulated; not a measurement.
{"formula": "Rb3NpO4(OH)2·H2O", "space_group": "P2_1/c", "property": "refractive index and optical absorption", "method": {"name": "r²SCAN with spin–orbit coupling, by independent particles, with the shift that would give HSE06's gap without the coupling, and without excitons, local fields or phonons", "program": "dft", "known_error": "In our tests it missed 15 measured gaps of compounds of Tl, Pb or Bi by 0.4 eV on average, mostly too low, and eight refractive indices were 4% too high."}, "notes": ["Each transition is smeared by 0.1 eV, which limits how well an onset is placed.", "The remaining notes are on the crystal's structure and ground state.", "Where empty 5f levels set the gap, that in r²SCAN can be far narrower than a hybrid functional's, and we haven't tested it against measurement.", "With spin–orbit coupling a gap in r²SCAN is usually too narrow, so it needn't be nearer the real one than the gap without."], "caution": "Some of these results are doubtful; see the notes after them.", "values": {"refractive_index_at_long_wavelengths": 1.7, "electronic_permittivity": 2.89, "refractive_index_at_589_nm": 1.73, "refractive_index_at_589_nm_by_polarisation": {"nearly perpendicular to the bc plane": 1.67, "along b": 1.72, "at 3° from c": 1.79}, "birefringence_at_long_wavelengths": 0.106, "birefringence_at_589_nm": 0.114, "abbe_number": 33, "onset_of_direct_absorption_at_1_per_μm_eV": 3.85, "onset_above_band_gap_eV": 0.47, "onset_of_direct_absorption_at_10_per_μm_eV": 4.82, "direct_absorption_at_589_nm_per_μm": 0, "efficiency_of_an_ideal_solar_cell_0.5_μm_thick_by_direct_absorption_percent": 0.3}, "structure": {"cell": {"a": 6.446, "b": 11.266, "c": 13.562, "beta": 116.89}, "sites": [["Rb", "4e", 0.0098, 0.2196, 0.2432], ["Rb", "4e", 0.2602, 0.6222, 0.0534], ["Rb", "4e", 0.4607, 0.54, 0.6324], ["Np", "4e", 0.3719, 0.2058, 0.592], ["O", "4e", 0.0482, 0.1652, 0.0098], ["O", "4e", 0.0591, 0.0197, 0.8615], ["O", "4e", 0.1991, 0.1096, 0.6418], ["O", "4e", 0.2593, 0.1162, 0.4588], ["O", "4e", 0.3131, 0.5739, 0.8244], ["O", "4e", 0.4578, 0.6967, 0.4581], ["O", "4e", 0.4904, 0.2089, 0.227], ["H", "4e", 0.0132, 0.1111, 0.0559], ["H", "4e", 0.0816, 0.5409, 0.7084], ["H", "4e", 0.0594, 0.0776, 0.9181], ["H", "4e", 0.2967, 0.513, 0.871]], "relaxed_in": "r²SCAN", "starting_structure": "a calculated one from the Materials Project"}, "ground_state": {"method": "r²SCAN", "program": "dft", "energy_above_hull_meV_per_atom": 0, "magnetic_order": "none"}, "notes_on_the_results": {"notes": ["Every transition is moved up by 1.92 eV, which without the coupling would make the least direct gap 3.69 eV, as in HSE06. The coupling narrows r²SCAN's least direct gap by 0.30 eV, to 1.46 eV, which the shift makes 3.38 eV. It narrows r²SCAN's band gap by 0.30 eV, and the same change turns the 3.68 eV in HSE06 into 3.38 eV.", "Direct absorption that is under 1 per μm, but can still matter in a thick piece, begins at the least direct gap of 3.38 eV.", "The polarisations' onsets lie close together: their spread, from where one reaches 1 per μm to where all do, is 0.03 eV.", "Up to 10 eV, the mean ε₂, smoothed by 0.1 eV, has 6 peaks, of which the lowest in energy and the most prominent are 0.41 at 4.0 eV, 1.7 at 5.2 eV, 2.8 at 8.0 eV and 2.7 at 9.6 eV.", "Without the coupling, by the same functional and shift, absorption would reach 1 per μm at 4.57 eV, which is 0.89 eV above its band gap of 3.68 eV; the spread between polarisations would be 0.10 eV; the index at 589 nm would be 1.73; the Abbe number would be 34.7; a film's efficiency would be 0.0%.", "With an empty 5f shell, the real absorption can begin far under HSE06's gap. UO₃'s begins about 1 eV under it (Wei et al., Chem. Sci. 16, 6744, 2025), and uranyl salts absorb from 2.5 eV (Skrodzki et al., Sci. Rep. 8, 11629, 2018), though our HSE06 gives UO₂F₂ a gap of 5.0 eV. The shift exceeds the unshifted direct gap with the coupling, so the strength of the absorption near the edge is uncertain. r²SCAN misplaces the f levels of Np, so the transitions from or to them are unreliable.", "The remaining notes are on the crystal's structure and ground state.", "The ground state's band edges weren't searched for again with spin–orbit coupling, so its gap with that may be too wide."]}, "run_times": {"this_property": ["r²SCAN single point (60 atoms, 12 k-points): 20 s on 16 vCPUs (AMD EPYC).", "HSE06 single point with band energies (60 atoms, 8 k-points, bands at 4 k-points): 5.8 min on 32 vCPUs (AMD EPYC).", "r²SCAN+SOC single point with band energies (60 atoms, 12 k-points, with a search for the band edges over many further k-points): 84 min on 16 vCPUs (Intel Xeon).", "r²SCAN+SOC single point with independent-particle optics (60 atoms, 16 k-points, 128-point k-mesh for the optics, 464 empty bands): 1.7 h on 32 vCPUs (AMD EPYC).", "r²SCAN single point with independent-particle optics, 2 runs (60 atoms, 232 empty bands): 7.5 min (16 k-points, 128-point k-mesh for the optics) and 13 min (24 k-points, k·p interpolation between the k-points) on 16 vCPUs.", "Together these used 85 vCPU-hours."]}}